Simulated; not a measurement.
{"formula": "La2Co2Ag", "space_group": "Cmmm", "property": "electric field gradients and quadrupole couplings", "method": {"name": "r²SCAN", "program": "dft", "known_error": "In our tests on 74 crystals, none a known magnet or with a U, 83 quadrupole couplings lay typically 10% from the measured ones, but small ones can be far off, and in four salts with nearly degenerate d orbitals Fe's Mössbauer splittings were mostly 1.6 to 3 times too large."}, "notes": ["The gradients are for atoms at rest. Vzz is the tensor's principal value of largest size. A coupling is the size of eQVzz/h, for the isotope's tabulated quadrupole moment Q (Stone, IAEA, INDC(NDS)-0833, 2021).", "The gradients are those of the magnetic state, whose order, uneven filling of the orbitals or slight distortion can give a site a gradient or an asymmetry that the structure's symmetry forbids. Where it makes a site's atoms differ, the largest is given. An NQR line leaves out the hyperfine field of that order, which would split it.", "The remaining notes are on the crystal's structure and ground state.", "r²SCAN puts the magnetic metals Cr, Fe and Co too low in energy beside many of their compounds, so one that has been made can seem unstable, most of all where that element is among its competing phases.", "r²SCAN can give a metal moments that are too large, or that the real one lacks, and can choose the wrong order."], "caution": "Some of these results are doubtful; see the notes after them.", "values": {"sites": {"La": {"Vzz_1e21_V_per_m2": 8.05, "asymmetry": 0.61, "isotope": "139La", "quadrupole_coupling_size_MHz": 40.1, "highest_NQR_line_MHz": 8.26}, "Co": {"Vzz_1e21_V_per_m2": -2.91, "asymmetry": 0.5, "Vzz_axis": "along b", "isotope": "59Co", "quadrupole_coupling_size_MHz": 29.5, "highest_NQR_line_MHz": 6.16}, "Ag": {"Vzz_1e21_V_per_m2": -11.6, "asymmetry": 0.13}}}, "structure": {"cell": {"a": 3.945, "b": 14.193, "c": 4.057}, "sites": [["La", "4i", 0, 0.1316, 0], ["Co", "4j", 0, 0.2879, 0.5], ["Ag", "2c", 0.5, 0, 0.5]], "relaxed_in": "r²SCAN", "starting_structure": "a calculated one from the Alexandria database"}, "ground_state": {"method": "r²SCAN", "program": "dft", "energy_above_hull_meV_per_atom": 49, "magnetic_order": "antiferromagnetic"}, "notes_on_the_results": {"notes": ["By Löwdin's projections, Co's d orbitals hold 7.84 electrons, and dxy + dx²−y² − (dxz + dyz)/2 − dz² is −0.08, with z along the axis of Vzz. These counts move charge from anions to cations, so they compare only between sites with like neighbours, and to about 0.03 electron. A positive imbalance makes Vzz more positive, but uneven p orbitals, which aren't counted, often outweigh it.", "At La and Ag, a coarser mesh of k-points may change the gradient by up to a quarter, or by 0.04 × 10²¹ V/m² where it is small."]}, "run_times": {"this_property": ["r²SCAN single point with electric field gradients, 2 runs (10 atoms, spin-polarised): 51 s (864 k-points) and 88 s (1,764 k-points) on 16 vCPUs (AMD EPYC).", "r²SCAN single point (10 atoms, 400 k-points, spin-polarised): 31 s on 16 vCPUs (AMD EPYC).", "Together these used 45 vCPU-minutes."]}}